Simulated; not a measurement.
{"formula": "MnPt", "space_group": "P4/mmm", "property": "dilute substitutional solute", "of": {"solute": "P"}, "method": {"name": "r²SCAN supercell, relaxed in a fixed cell and corrected for its strain", "program": "dft", "known_error": "In pure non-magnetic metals, plain r²SCAN missed 22 measured heats of solution by 0.13 eV on average and up to 0.5, 32 changes of volume by 0.6 Å³ and up to 3.8, with transition metals' the worst, and 18 bindings with a vacancy by 0.07 eV and up to 0.2, and all three heats at saturation were 0.3 to 0.7 eV too high; no compound was checked; no magnet was checked in this functional."}, "notes": ["One atom of P took the place of one of Mn or Pt in an antiferromagnetic supercell of 48 atoms that repeats every 9.3 Å, and the atoms were relaxed in the fixed cell. Each of two unlike sites was calculated.", "No site between the atoms was calculated. Each relaxation kept its starting symmetry, so a lower form with less would have been missed. Zero-point motion and the entropy of vibrations are left out.", "The values leave out spin–orbit coupling.", "The remaining notes are on the crystal's structure and ground state.", "r²SCAN can give a metal moments that are too large, or that the real one lacks, and can choose the wrong order.", "r²SCAN's large moments on Mn made several metals' volumes over 5% too large in our tests."], "structure": {"cell": {"a": 2.834, "c": 3.659}, "sites": [["Mn", "1a", 0, 0, 0], ["Pt", "1d", 0.5, 0.5, 0.5]], "relaxed_in": "r²SCAN", "starting_structure": "a measured one from the Crystallography Open Database"}, "values": {"replaces": "Mn", "heat_of_solution_from_its_element_eV": 1.2, "chemical_potential_of_the_replaced_atom_for_that_heat_from_its_element_eV": -1.23, "heat_of_solution_at_saturation_eV": 2.26, "change_of_volume_Å3_per_solute_atom": 1.1}, "ground_state": {"method": "r²SCAN", "program": "dft", "energy_above_hull_meV_per_atom": 0, "magnetic_order": "antiferromagnetic"}, "notes_on_the_results": {"notes": ["Its heat of solution on Mn is 1.20 eV, counted from black P (space group Cmce; measured enthalpies start from red P or else from white P, which lies higher). That is for the growth of the host that favours the solute most, with a chemical potential, counted from the element at 0 K, of −1.23 eV for Mn, in equilibrium with solid Mn₃Pt₅ (structure by analogy). It would be 1.48 eV on Pt, in the growth that favours each. At saturation the heat on Mn is 2.26 eV, with chemical potentials, counted from the elements at 0 K, of −1.03 eV for P and −1.21 eV for Mn, in equilibrium with solid PtP₂ from the Materials Project and solid MnPt₅P from OQMD. The higher that is, the less dissolves.", "Relaxing moves the nearest atoms: 8 Pt by 0.02 Å inwards on average; 4 Mn by 0.05 Å outwards on average. By the cell's stress and the host's bulk modulus, each atom of P would swell the crystal by 1.1 Å³, or 8% of a mean atom's volume. The P has next to no moment."]}, "run_times": {"this_property": ["Choice of a supercell: 3 s on 16 vCPUs (Intel Xeon).", "r²SCAN single point, 3 runs (4 atoms, 2,592 k-points, spin-polarised): 36 to 39 s each on 4 vCPUs (AMD EPYC), summing to 1.9 min.", "r²SCAN single point, 2 runs (48 atoms, 216 k-points, spin-polarised): 3.8 to 4.7 min each on 16 vCPUs (AMD EPYC).", "r²SCAN relaxation in a fixed cell, 4 runs (48 atoms, 3×3×3 k-mesh, spin-polarised, 4 steps): 71 to 82 s each on 16 vCPUs, summing to 5.0 min.", "Together these used 3.7 vCPU-hours.", "Its runs, timed or not, include those on the perfect crystal, but not any shared ones behind its elements' energies and its competing phases."]}}